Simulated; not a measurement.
{"formula": "LaNiBC", "space_group": "P4/nmm", "property": "plasma frequency and Fermi velocity", "method": {"name": "r²SCAN", "program": "The DFT code and BoltzTraP2 26.3.1", "known_error": "In our tests on 28 metals, its plasma frequencies missed the measured ones by 13% in the median and were mostly too high, most of all in the magnets Fe and FeSn, at 1.7 and 2.6 times the measured."}, "notes": ["BoltzTraP2 interpolated the bands from 175 irreducible k-points. The sums over the Fermi surface are at 300 K, without spin–orbit coupling. The plasma frequency is Drude's, unscreened. All electrons are taken to have one mean free path λ, which isn't calculated. Correlations that make electrons heavier are left out."], "values": {"plasma_frequency_eV": 2.56, "rms_fermi_velocity_1e5_m_per_s": 3.71, "resistivity_times_mean_free_path_1e-16_ohm_m2": 33.3, "lowest_plasma_frequency_eV": 1.79, "highest_plasma_frequency_eV": 2.86, "resistivity_times_mean_free_path_along_best_axis_1e-16_ohm_m2": 27.5, "resistivity_times_mean_free_path_along_worst_axis_1e-16_ohm_m2": 57.0}, "structure": {"origin_choice": 2, "cell": {"a": 3.812, "c": 7.638}, "sites": [["La", "2c", 0.25, 0.25, 0.3212], ["Ni", "2a", 0.75, 0.25, 0], ["B", "2c", 0.25, 0.25, 0.8682], ["C", "2c", 0.25, 0.25, 0.6738]], "relaxed_in": "r²SCAN", "starting_structure": "a calculated one from the Alexandria database"}, "ground_state": {"method": "r²SCAN", "program": "dft", "energy_above_hull_meV_per_atom": 61, "magnetic_order": "none"}, "notes_on_the_results": {"notes": ["The plasma frequency is 2.86 eV in the ab plane and 1.79 along c, with a root mean square of 2.56. On their own k-mesh, these sums have 0.25 states per eV and atom at the Fermi level.", "The resistivity times λ is 27.5 × 10⁻¹⁶ Ω m² in the ab plane and 57.0 along c, with a harmonic mean of 33.3."]}, "run_times": {"this_property": ["r²SCAN single point with band energies, 2 runs (8 atoms, 384 k-points): 12 s (bands at 75 k-points) and 16 s (bands at 175 k-points) on 4 vCPUs (AMD EPYC).", "r²SCAN single point with band energies (8 atoms, 384 k-points, bands at 320 k-points): 8 s on 16 vCPUs (AMD EPYC).", "BoltzTraP2, band interpolation and Boltzmann transport, 2 runs (8 atoms, 6 bands): 4 s (75 irreducible k-points) and 5 s (175 irreducible k-points) on 4 vCPUs (Intel Xeon).", "Together these used 4.6 vCPU-minutes."]}}